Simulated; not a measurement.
{"formula": "C8H8ClN3S", "space_group": "P-1", "property": "electric field gradients and quadrupole couplings", "method": {"name": "r²SCAN+rVV10", "program": "dft", "known_error": "In our tests on 74 crystals, 83 quadrupole couplings of various elements lay typically 10% from the measured ones, and within 25% four times in five, though small ones can be far off."}, "notes": ["The gradients are for atoms at rest. Vzz is the tensor's principal value of largest size. A coupling is the size of eQVzz/h, for the isotope's tabulated quadrupole moment Q (Stone, IAEA, INDC(NDS)-0833, 2021). A site's number counts its element's sites in the structure's order.", "Our tests had no ²H, and no ¹⁴N in a molecule. Where water or a CH₃, NH₃ or NH₄ group turns, a measured coupling is an average, and can be far smaller.", "The remaining notes are on the crystal's structure and ground state.", "In a crystal of molecules, the gap in r²SCAN+rVV10 was typically 35 to 45% narrower than by G₀W₀ in our tests."], "structure": {"cell": {"a": 5.604, "b": 7.644, "c": 11.117, "alpha": 84.54, "beta": 76.42, "gamma": 78.2}, "sites": [["C", "2i", 0.033, 0.1673, 0.2894], ["C", "2i", 0.1783, 0.3084, 0.0799], ["C", "2i", 0.2265, 0.1939, 0.1811], ["C", "2i", 0.3387, 0.8809, 0.9251], ["C", "2i", 0.3676, 0.3279, 0.9774], ["C", "2i", 0.3917, 0.7664, 0.0239], ["C", "2i", 0.4183, 0.3162, 0.4458], ["C", "2i", 0.4693, 0.0981, 0.1762], ["H", "2i", -0.0105, 0.3789, 0.0817], ["H", "2i", 0.0785, 0.0543, 0.3533], ["H", "2i", 0.1514, 0.9542, 0.927], ["H", "2i", 0.1903, 0.5478, 0.4064], ["H", "2i", 0.3133, 0.9077, 0.549], ["H", "2i", 0.3304, 0.4137, 0.898], ["H", "2i", 0.499, 0.5139, 0.3182], ["H", "2i", 0.5093, 0.006, 0.2528], ["N", "2i", 0.1836, 0.73, 0.6894], ["N", "2i", 0.348, 0.7804, 0.5875], ["N", "2i", 0.3641, 0.4712, 0.3848], ["S", "2i", 0.211, 0.2353, 0.5642], ["Cl", "2i", 0.1557, 0.7423, 0.1536]], "relaxed_in": "r²SCAN+rVV10", "starting_structure": "a measured one from the Crystallography Open Database"}, "values": {"sites": {"C1": {"Vzz_1e21_V_per_m2": 2.48, "asymmetry": 0.43}, "C2": {"Vzz_1e21_V_per_m2": 2.95, "asymmetry": 0.04}, "C3": {"Vzz_1e21_V_per_m2": 2.4, "asymmetry": 0.39}, "C4": {"Vzz_1e21_V_per_m2": 2.54, "asymmetry": 0.25}, "C5": {"Vzz_1e21_V_per_m2": 2.4, "asymmetry": 0.29}, "C6": {"Vzz_1e21_V_per_m2": -3.58, "asymmetry": 0.64}, "C7": {"Vzz_1e21_V_per_m2": 2.63, "asymmetry": 0.58}, "C8": {"Vzz_1e21_V_per_m2": 3.03, "asymmetry": 0.07}, "H1": {"Vzz_1e21_V_per_m2": 2.93, "asymmetry": 0.05, "isotope": "2H", "quadrupole_coupling_size_MHz": 0.203, "highest_NQR_line_MHz": 0.155}, "H2": {"Vzz_1e21_V_per_m2": 2.67, "asymmetry": 0.11, "isotope": "2H", "quadrupole_coupling_size_MHz": 0.184, "highest_NQR_line_MHz": 0.143}, "H3": {"Vzz_1e21_V_per_m2": 2.9, "asymmetry": 0.07, "isotope": "2H", "quadrupole_coupling_size_MHz": 0.201, "highest_NQR_line_MHz": 0.154}, "H4": {"Vzz_1e21_V_per_m2": 3.28, "asymmetry": 0.18, "isotope": "2H", "quadrupole_coupling_size_MHz": 0.227, "highest_NQR_line_MHz": 0.18}, "H5": {"Vzz_1e21_V_per_m2": 3.05, "asymmetry": 0.23, "isotope": "2H", "quadrupole_coupling_size_MHz": 0.211, "highest_NQR_line_MHz": 0.17}, "H6": {"Vzz_1e21_V_per_m2": 2.9, "asymmetry": 0.08, "isotope": "2H", "quadrupole_coupling_size_MHz": 0.2, "highest_NQR_line_MHz": 0.154}, "H7": {"Vzz_1e21_V_per_m2": 3.67, "asymmetry": 0.15, "isotope": "2H", "quadrupole_coupling_size_MHz": 0.254, "highest_NQR_line_MHz": 0.2}, "H8": {"Vzz_1e21_V_per_m2": 2.77, "asymmetry": 0.07, "isotope": "2H", "quadrupole_coupling_size_MHz": 0.191, "highest_NQR_line_MHz": 0.147}, "N1": {"Vzz_1e21_V_per_m2": -10.2, "asymmetry": 0.45, "isotope": "14N", "quadrupole_coupling_size_MHz": 5.04, "highest_NQR_line_MHz": 4.34}, "N2": {"Vzz_1e21_V_per_m2": -9.09, "asymmetry": 0.56, "isotope": "14N", "quadrupole_coupling_size_MHz": 4.49, "highest_NQR_line_MHz": 4.0}, "N3": {"Vzz_1e21_V_per_m2": -7.23, "asymmetry": 0.31, "isotope": "14N", "quadrupole_coupling_size_MHz": 3.57, "highest_NQR_line_MHz": 2.96}, "S": {"Vzz_1e21_V_per_m2": 21.5, "asymmetry": 0.43, "isotope": "33S", "quadrupole_coupling_size_MHz": 36.0, "highest_NQR_line_MHz": 18.6}, "Cl": {"Vzz_1e21_V_per_m2": 34.4, "asymmetry": 0.12, "Vzz_axis": "towards a neighbouring C", "isotope": "35Cl", "quadrupole_coupling_size_MHz": 68.0, "highest_NQR_line_MHz": 34.1}}}, "ground_state": {"method": "r²SCAN+rVV10", "program": "dft", "energy_above_hull_meV_per_atom": 273, "magnetic_order": "none"}, "notes_on_the_results": {"notes": ["By Löwdin's projections, Cl's p orbital along the axis of Vzz holds 1.28 electrons, and the two across it 1.93 each on average. These counts move charge from anions to cations, so they compare only between sites with like neighbours, and to about 0.03 electron. In our tests such counts followed large changes of a gradient, but not always those of about 10%."]}, "run_times": {"this_property": ["r²SCAN+rVV10 single point with electric field gradients (42 atoms, 100 k-points): 18 s on 16 vCPUs (AMD EPYC).", "r²SCAN+rVV10 single point (42 atoms, 100 k-points): 34 s on 16 vCPUs (AMD EPYC).", "Together these used 14 vCPU-minutes."]}}